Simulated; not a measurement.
{"formula": "IrO2F", "space_group": "Cc", "property": "electric field gradients and quadrupole couplings", "method": {"name": "r²SCAN", "program": "dft", "known_error": "These runs use's own PAW data, which differ from the ground state's."}, "notes": ["The gradients are for atoms at rest. Vzz is the tensor's principal value of largest size. A coupling is the size of eQVzz/h, for the isotope's tabulated quadrupole moment Q (Stone, IAEA, INDC(NDS)-0833, 2021). A site's number counts its element's sites in the structure's order.", "Spin–orbit coupling is left out, which can move the gradients at and beside Ir. In our tests it moved some heavy elements' by next to nothing, and Bi's in Bi₂Se₃ by over half."], "caution": "Some of these results are doubtful; see the notes after them.", "structure": {"cell": {"a": 8.329, "b": 4.998, "c": 5.238, "beta": 122.53}, "sites": [["Ir", "4a", 0, 0.2225, 0], ["O", "4a", 0.0599, 0.0965, 0.7184], ["O", "4a", 0.2394, 0.3669, 0.2475], ["F", "4a", 0.4192, 0.0779, 0.7555]], "relaxed_in": "r²SCAN", "starting_structure": "a guess, made by putting other elements into another crystal's structure, and relaxing or resizing it with learned potentials"}, "values": {"sites": {"Ir": {"Vzz_1e21_V_per_m2": 15.5, "asymmetry": 0.95, "Vzz_axis": "at 82° to its shortest bond (to O)", "isotope": "191Ir", "quadrupole_coupling_size_MHz": 305, "highest_NQR_line_MHz": 174}, "O1": {"Vzz_1e21_V_per_m2": 11.5, "asymmetry": 0.06, "isotope": "17O", "quadrupole_coupling_size_MHz": 7.1, "highest_NQR_line_MHz": 2.13}, "O2": {"Vzz_1e21_V_per_m2": 8.0, "asymmetry": 0.36, "isotope": "17O", "quadrupole_coupling_size_MHz": 4.95, "highest_NQR_line_MHz": 1.45}, "F": {"Vzz_1e21_V_per_m2": 17.5, "asymmetry": 0.38}}}, "ground_state": {"method": "r²SCAN", "program": "dft", "energy_above_hull_meV_per_atom": 54, "magnetic_order": "none"}, "notes_on_the_results": {"notes": ["By Löwdin's projections in the DFT code, Ir's d orbitals hold 6.75 electrons, and dxy + dx²−y² − (dxz + dyz)/2 − dz² is −0.02, with z along the axis of Vzz. These counts move charge from anions to cations, so they compare only between sites with like neighbours, and to about 0.03 electron. A positive imbalance makes Vzz more positive, but uneven p orbitals, which aren't counted, often outweigh it.", "The gradient at Ir is less sure than the known error says.", "At O1, O2 and F, a coarser mesh of k-points may change the gradient by up to a quarter, or by 0.04 × 10²¹ V/m² where it is small.", "Where the asymmetry is near 1, Vzz's sign and axis say little.", "The remaining notes are on the crystal's structure and ground state.", "The ground state's bands, in r²SCAN, touch or overlap only slightly, and that functional can close a real gap.", "Spin–orbit coupling takes the ground state's density of states at the Fermi level from 0.14 to 0.28 per eV per atom."]}, "run_times": {"this_property": ["r²SCAN single point with electric field gradients (8 atoms, 4,624 k-points): 2.3 min on 4 vCPUs (Intel Xeon).", "r²SCAN single point with electric field gradients on a coarser k-mesh as a check (8 atoms, 2,028 k-points): 65 s on 4 vCPUs (Intel Xeon).", "r²SCAN single point (8 atoms, 10×10×10 k-mesh): 15 s on 16 vCPUs (AMD EPYC).", "Together these used 18 vCPU-minutes."]}}